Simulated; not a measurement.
{"formula": "PuTiF6", "space_group": "P-1", "property": "magnetic ground state among collinear orders", "method": {"name": "r²SCAN+U (U = 1.4 eV on Ti)", "program": "dft", "known_error": "On oxides and halides with a U in our tests, it told rightly whether a magnet has a net moment or is an antiferromagnet in 158 of 184, missed measured ordered moments by 0.3 μB on average, and gave an order to 10 of 11 that really have none."}, "notes": ["The moments are spins alone, and a site's is that within a sphere whose radius is about 0.4 of its atom's shortest bond.", "The values with spin–orbit coupling rest on a further run, with no atom moved and the spins started along c. All the others leave it out. A small change in an actinide's spin doesn't show that the coupling matters little.", "A partly filled 5f shell has several states in r²SCAN, and a calculation can end in one that is up to 0.1 eV per atom above the lowest, with another gap and another ranking of the magnetic orders.", "The moments on plutonium are the spins alone, without the orbital moment, which opposes the spin and is usually as large or larger. The real moments on plutonium, and their order, may be quite different, or they may vanish. With five 5f electrons plutonium's real moment is about 1 μB at most, and with six it is zero, so a larger spin here doesn't mean a larger real moment.", "r²SCAN puts the filled 5f levels of plutonium too high and the empty ones too low, so the real gap may be much wider than r²SCAN's, as it was by 1.5 to 2 eV in our tests of three dioxides.", "With spin–orbit coupling a gap in r²SCAN+U is usually too narrow, so it needn't be nearer the real one than the gap without.", "With a U, an order of the d orbitals can distort a crystal far more than it really does."], "caution": "Some of these results are doubtful; see the notes after them.", "values": {"magnetic_order": "ferromagnetic", "kind_of_order_is_decided_in_this_method": false, "net_moment_μB_per_formula_unit": 6.0, "magnetisation_T": 0.54, "site_moments_μB": {"Pu": 4.39, "Ti": 0.72}, "with_spin_orbit": {"sizes_of_spin_moments_μB": {"Pu": 4.24, "Ti": 0.72}, "net_spin_moment_μB_per_formula_unit": 5.86}, "without_it_on_the_same_k_points": {"sizes_of_spin_moments_μB": {"Pu": 4.39, "Ti": 0.72}, "net_spin_moment_μB_per_formula_unit": 6.0}, "list_of_orders": [{"order": "spins opposed in 1/3 of the Pu–Ti pairs at 4.27 Å and 2/3 of the Pu–Pu pairs at 6.04 Å", "energy_meV_per_magnetic_atom": -1.5}, {"order": "spins opposed in 1/6 of the Pu–Ti pairs at 4.27 Å and 1/3 of the Pu–Pu pairs at 6.04 Å", "energy_meV_per_magnetic_atom": -0.8}, {"order": "parallel spins", "energy_meV_per_magnetic_atom": 0}, {"order": "Pu opposed to Ti (spins opposed in all of the Pu–Ti pairs at 4.27 Å and none of the Pu–Pu pairs at 6.04 Å)", "energy_meV_per_magnetic_atom": 0.6}]}, "structure": {"cell": {"a": 5.319, "b": 5.347, "c": 6.021, "alpha": 116.16, "beta": 90.37, "gamma": 119.27}, "sites": [["Pu", "1a", 0, 0, 0], ["Ti", "1f", 0.5, 0, 0.5], ["F", "2i", 0.1291, 0.8669, 0.2731], ["F", "2i", 0.2769, 0.8725, 0.7376], ["F", "2i", 0.4034, 0.5526, 0.2765]], "relaxed_in": "r²SCAN+U (U = 1.4 eV on Ti)", "starting_structure": "a calculated one from the Alexandria database"}, "ground_state": {"method": "r²SCAN+U", "program": "dft", "energy_above_hull_meV_per_atom": 92}, "notes_on_the_results": {"notes": ["By their coarse meshes of k-points, the list's energies can be several meV off.", "The crystal's relaxation moved far from the starting structure.", "The crystal's relaxation began in space group Fm-3m with 8 atoms in the primitive cell, and didn't keep that symmetry.", "The magnetic order is undecided, since the lowest states are too close to rank with confidence. One of them has a net moment of 1.0 μB per formula unit, and the values are for another. The pairs that F bridges at over 140° are Pu–F–Ti at 4.03 Å (140°) and 4.07 Å (143°).", "This is the lowest state found from 15 collinear starts. The list's distances and energies, per Pu or Ti atom, are from rougher runs with fewer k-points, on the structure to which parallel spins first relaxed. With the two compared states relaxed and with the full k-points, the lowest of them no longer lies lower. In the rougher runs, an opposed order at +0.2 meV per Pu or Ti atom has a gap in r²SCAN+U that is 0.07 eV wider than parallel spins'. The list leaves out further states, from +0.1 up.", "The electrons with a U may settle in several states, and this is the lowest that a search found in this cell. The orbitals with a U have less symmetry than the starting structure, and the atoms were free to follow."]}}